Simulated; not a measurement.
{"formula": "MgRu2Si", "space_group": "Cmcm", "property": "relaxed structure and formation energy", "method": {"name": "r²SCAN", "program": "dft", "known_error": "On alloys and other crystals with few anions or none in our tests, it missed measured formation enthalpies by 0.05 eV per atom and volumes by 1.5% on average. Its competing phases and elements may have used any of our builds. Put on one zero, their energies agreed within 0.13 meV per atom in nine of ten, but about one magnetic run in fifty ended in another state."}, "notes": ["A learned potential took the relaxation's first steps, and DFT finished it. No distortion of lower symmetry was looked for, except any that an order of spins or orbitals brings, so the crystal may be unstable against one.", "The hull is built from a list of measured and predicted phases of these elements, in the same method. Most of those were relaxed by a learned potential and then loosely by DFT, which in a few left the potential's cell as it was.", "In our tests the cohesive energies of 22 transition metals missed by 0.4 eV per atom on average, and a compound carries its elements' errors in proportion.", "The states at the Fermi level are averaged over about 0.1 eV.", "The formation energy is relative to hcp Mg, hcp Ru and diamond Si."], "caution": "Some of these results are doubtful; see the notes after them.", "structure": {"cell": {"a": 2.997, "b": 10.78, "c": 7.018}, "sites": [["Mg", "4c", 0, 0.025, 0.25], ["Ru", "8f", 0, 0.3602, 0.0223], ["Si", "4c", 0, 0.7689, 0.25]], "relaxed_in": "r²SCAN", "before_relaxation": {"source": "a calculated one from the Open Quantum Materials Database", "space_group": "Cmcm", "cell": {"a": 3.01, "b": 10.765, "c": 7.133}, "sites": [["Mg", "4c", 0, 0.0266, 0.25], ["Ru", "8f", 0, 0.3611, 0.0241], ["Si", "4c", 0, 0.7668, 0.25]]}}, "values": {"formation_energy_eV_per_atom": -0.406, "energy_above_hull_meV_per_atom": 21, "cohesive_energy_eV_per_atom": 5.15, "band_gap_eV": 0.0, "states_at_fermi_level_per_eV_per_atom": 0.38, "unenhanced_sommerfeld_coefficient_mJ_per_K2_per_mol_of_atoms": 0.91, "density_g_per_cm3": 7.46, "volume_Å3_per_atom": 14.17, "magnetic_order": "none", "dimensions_of_bonding": 3, "is_polar": false, "nearest_neighbours_Å": {"Ru–Si": 2.36, "Mg–Ru": 2.73}, "neighbours": {"Mg": "8 Ru (4 at 2.73 and 4 at 2.82 Å), 3 Si (1 at 2.76 and 2 at 3.03 Å) and 2 Mg at 3.00 Å", "Ru": "3 Si (1 at 2.36 and 2 at 2.40 Å), 4 Mg (2 at 2.73 and 2 at 2.82 Å) and 6 Ru at 2.83 to 3.20 Å", "Si": "6 Ru (2 at 2.36 and 4 at 2.40 Å), 3 Mg (1 at 2.76 and 2 at 3.03 Å) and 2 Si at 3.00 Å"}, "lowest_mixture_of_other_formulas": [{"formula": "MgRu4Si3", "space_group": "P4/mmm", "share_of_atoms": 0.667, "formation_energy_eV_per_atom": -0.582, "structure_is_from": "Alexandria"}, {"formula": "Mg3Ru2", "space_group": "P4_132", "share_of_atoms": 0.278, "formation_energy_eV_per_atom": -0.138, "structure_is_from": "the Materials Project"}, {"formula": "Ru", "share_of_atoms": 0.056}], "energy_above_that_mixture_meV_per_atom": 21}, "notes_on_the_results": {"notes": ["Learned potentials relaxed some other structures of this formula and put them higher, and DFT didn't calculate them, so one may still be lower.", "No lower state came from starting with parallel spins."]}, "run_times": {"relaxation_and_ground_state": ["The learned potential PET-MAD, first guess at the structure, which DFT may not use (8 atoms): 10 s on 4 vCPUs (AMD EPYC).", "r²SCAN single point, 5 runs (8 atoms): from 8 s (288 k-points, light settings) to 19 s (864 k-points) on 4 vCPUs (AMD EPYC), summing to 64 s.", "r²SCAN relaxation (8 atoms, 400 k-points, 7 steps): 10 s on 16 vCPUs (AMD EPYC).", "r²SCAN single point with band energies (8 atoms, 432 k-points, bands at 343 k-points): 8 s on 16 vCPUs (AMD EPYC).", "Together these used 9.7 vCPU-minutes."]}}